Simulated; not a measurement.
{"material": "amorphous SiO₂/largely crystalline HfO₂ with an oxide layer of 75% Ti and 25% Dy", "family": "dipole layers between amorphous silica and largely crystalline hafnia", "design": {"dopant": "Dy", "codopant": "Ti", "share": 75}, "added_cations_1e14_per_cm2": {"Dy": 1.81, "Ti": 5.44}, "method": "Learned potentials made this structure. NEP89 quenched the two films, and PET-MAD relaxed them, and then, with every mass set to 25 u, melted the middle of the stack at 5000 K, held it at 3200 K for 4.5 ps, cooled it to 1400 K in 9 ps and then to 100 K, and relaxed it. r²SCAN in our DFT code at 500 eV (PAW, Γ point, dipole correction) then relaxed it for up to 12 steps, towards 0.12 eV/Å. Atoms tagged 0 stayed where the potentials put them, and those tagged 2 moved as one body. The undoped stacks' and crystalline oxides' values were calculated beforehand in our DFT code, with the same PAW files. A threshold shift is the vacuum step of a blank, which is the same stack with a layer of HfO₂, less this stack's. The learned potential is poor for open 4f shells, so it melted Y in place of Dy, and only the DFT relaxation tells the two apart. There Dy is trivalent, with its 4f electrons held in the core, so their levels are left out of the gap.", "check_against_measurements": "This method missed its check: for six elements, differences between mean shifts were 0.32 V off, where 0.25 was allowed and predicting no change gives 0.44. That supports a large change's direction, and not its size. The other quantities are unchecked. Measured with Dy alone, in other stacks: about −0.25 V from a 1 nm cap, of which an unknown share reached the interface (Van Elshocht et al., Journal of Vacuum Science and Technology B 27, 209, 2009). Measured with Ti alone, in other stacks: about +0.25 V for 1 nm of its oxide (Maeng et al., Applied Physics Letters 96, 082905, 2010).", "limits": "There is no silicon channel, gate metal or fixed charge, and the layer was put at the interface by hand. The potentials have no explicit long-range electrostatics. PET-MAD's energies favour large dipoles more than r²SCAN's do, so it probably exaggerates differences between layers. The slab's free faces can set its gap. The melt's height is fixed by an assumed volume for each oxide, which the added thickness mostly repeats.", "note": "This is one small glass. Its step scatters from glass to glass by 0.6 to 1.2 V, depending on the layer, so only the mean of many is a prediction. A state's shares are as our DFT code divides it among the atoms, and another division would give other shares.", "caution": "Some of these results are doubtful; see the notes after them.", "zero_of_the_shifts": "The blank only adds HfO₂ to HfO₂, which should shift nothing, yet its vacuum step lies 0.26 ± 0.05 V from that of the stack with no layer, for an unknown cause. So the zero of these shifts is unsure by about that much, and those from the blank were mostly more negative than the measured ones. This layer's mean shift is negative from the blank and positive from the stack with no layer, so the calculation doesn't show which way it moves a threshold.", "threshold_shift_of_all_cells_V": {"mean": -0.011, "standard_error": 0.064, "cells": 127, "mean_from_the_stack_with_no_layer": 0.257}, "r2SCAN": {"vacuum_step_hafnia_less_silica_eV": -2.301, "slab_gap_eV": 2.832, "highest_filled_state_shares": {"O": 0.96, "Si": 0.02, "Hf": 0.01, "Dy": 0.0, "Ti": 0.01}, "lowest_empty_state_shares": {"O": 0.18, "Si": 0.0, "Hf": 0.03, "Dy": 0.0, "Ti": 0.79}, "threshold_shift_V": 0.661, "largest_force_left_eV_per_angstrom": 0.105, "dopants": {"Dy": {"effective_coordination_number": 4.93, "oxygen_bond_angstrom": 2.246, "share_of_its_oxygens_on_Si": 0.3, "share_of_its_oxygens_on_Hf": 0.8}, "Ti": {"effective_coordination_number": 4.47, "oxygen_bond_angstrom": 1.88, "share_of_its_oxygens_on_Si": 0.17, "share_of_its_oxygens_on_Hf": 0.7}}, "Si_O_Si_bridges": 43, "oxygens_on_one_Si": 10, "O_O_bonds": 0}, "HSE06_on_that_structure": {"vacuum_step_hafnia_less_silica_eV": -2.481, "slab_gap_eV": 4.115}, "structure_from_the_learned_potentials": {"cell_angstrom": [10.5, 10.5, 29.0], "elements": "O O Si O Si O Si O O O O Si O Si O O Si O O O O O O Si O O O O Si O O O Si Si Si O O Si O O Si O Si O O Si Si O O Si O Si Si O Si Si O O O O O O O O O O O Si O O Si Si O O Hf Hf O O O Hf Hf O O O O Hf Hf O Hf O Hf Hf O O O O O O O Hf Hf O O O O O O O O O Hf Hf O O O Hf Hf O O Hf O Hf O O O O Hf O Hf Hf O Hf Hf O O O O O Hf O Hf O O O Dy Ti O O O O O O Ti O O Dy O Ti O O O Ti O O Ti Ti O", "tags": "00001100111011010101000000110000100001011011001110101111010001100100101011122122111212212221211121221111211112211212122221222111222112221212122111111111111111111111111", "positions_angstrom": [[2.664, 7.051, 7.472], [5.564, 3.476, 7.943], [6.219, 0.589, 6.973], [2.446, 10.055, 8.883], [4.777, 2.575, 11.799], [6.911, 10.111, 12.848], [6.163, 3.412, 6.443], [1.375, 8.033, 5.439], [7.274, 10.376, 10.284], [6.644, 6.759, 10.03], [9.853, 8.375, 18.085], [8.824, 4.387, 7.261], [5.976, 3.091, 12.769], [6.117, 3.187, 14.396], [7.292, 1.156, 8.085], [0.365, 6.555, 11.857], [5.41, 6.345, 5.949], [4.038, 7.062, 9.837], [6.736, 7.254, 5.64], [9.763, 0.014, 9.29], [0.376, 8.959, 7.691], [8.032, 5.595, 7.941], [9.531, 3.603, 8.501], [0.558, 3.048, 8.523], [3.46, 4.846, 8.522], [6.916, 9.828, 6.239], [7.288, 2.22, 14.945], [5.083, 1.011, 11.456], [0.179, 8.973, 6.092], [4.008, 6.889, 5.255], [3.392, 2.081, 8.544], [5.607, 4.732, 5.626], [2.788, 3.993, 13.667], [7.649, 8.38, 6.431], [3.836, 6.4, 8.399], [9.908, 4.815, 6.12], [5.872, 1.86, 5.976], [10.02, 2.661, 11.141], [5.21, 6.528, 7.548], [0.726, 8.688, 10.342], [0.048, 5.148, 12.604], [7.77, 8.082, 8.041], [5.321, 7.323, 10.817], [9.236, 6.998, 9.89], [9.162, 8.438, 5.793], [3.307, 0.58, 7.921], [7.894, 6.817, 9.02], [1.491, 4.468, 12.86], [9.76, 5.339, 13.972], [0.934, 4.253, 6.015], [4.93, 6.749, 16.069], [4.21, 3.451, 8.807], [8.294, 0.777, 9.425], [4.8, 2.726, 15.207], [0.732, 9.694, 9.071], [6.14, 10.264, 11.431], [0.987, 2.714, 5.393], [4.629, 3.388, 10.399], [1.383, 4.032, 7.544], [1.86, 5.415, 5.382], [4.829, 0.07, 7.669], [0.814, 2.778, 10.088], [8.706, 2.038, 10.389], [2.594, 0.757, 6.466], [7.766, 3.491, 6.461], [6.58, 4.726, 14.69], [0.278, 0.039, 5.586], [2.464, 6.873, 5.852], [5.188, 6.575, 12.218], [0.528, 1.597, 7.775], [10.116, 7.719, 11.044], [1.073, 1.298, 6.245], [7.254, 10.157, 16.328], [7.628, 7.475, 17.057], [8.582, 5.189, 19.596], [2.456, 8.683, 23.324], [0.986, 8.686, 21.93], [2.241, 1.538, 17.745], [8.956, 8.694, 21.723], [2.458, 1.682, 23.323], [8.646, 8.532, 19.711], [2.313, 0.009, 19.851], [2.367, 6.955, 19.775], [1.31, 10.435, 23.745], [10.307, 1.987, 18.468], [2.457, 5.18, 23.321], [10.374, 3.433, 22.208], [10.139, 3.756, 20.164], [7.711, 5.185, 23.308], [3.755, 6.932, 23.694], [5.12, 6.934, 22.218], [3.497, 1.648, 19.596], [3.754, 10.433, 23.699], [4.583, 5.011, 17.986], [1.042, 6.57, 16.371], [9.133, 0.163, 14.424], [8.957, 1.684, 21.726], [2.337, 3.52, 15.198], [0.989, 5.182, 21.925], [5.118, 10.434, 22.221], [5.906, 6.754, 17.954], [7.47, 6.941, 19.646], [4.843, 0.031, 19.954], [9.917, 5.12, 18.048], [3.702, 8.688, 21.738], [7.098, 4.918, 18.067], [1.95, 5.029, 18.187], [4.9, 3.48, 20.088], [1.786, 0.795, 14.801], [6.232, 8.685, 21.925], [5.121, 3.433, 22.218], [3.241, 1.606, 15.913], [1.965, 8.77, 18.097], [6.234, 1.682, 21.931], [10.062, 6.864, 20.088], [10.376, 6.934, 22.207], [3.519, 8.733, 19.564], [9.007, 6.937, 23.676], [6.564, 10.432, 23.743], [7.709, 8.685, 23.31], [8.96, 5.186, 21.723], [5.816, 0.08, 17.758], [1.31, 3.434, 23.745], [9.006, 10.437, 23.686], [3.706, 1.681, 21.737], [9.914, 2.34, 15.441], [0.845, 0.003, 18.32], [7.111, 7.655, 13.997], [7.712, 1.683, 23.314], [10.372, 10.437, 22.211], [3.754, 3.429, 23.694], [3.455, 5.168, 19.661], [8.623, 1.475, 19.493], [6.234, 5.185, 21.924], [6.565, 3.437, 23.739], [1.313, 6.931, 23.739], [4.832, 6.808, 19.967], [9.005, 3.435, 23.679], [0.886, 6.944, 18.359], [3.706, 5.18, 21.738], [5.612, 6.354, 14.154], [0.988, 1.685, 21.929], [6.566, 6.936, 23.738], [7.569, 3.274, 19.89], [9.415, 6.047, 15.833], [0.136, 1.26, 14.177], [7.424, 1.888, 17.797], [0.005, 1.783, 12.423], [3.442, 2.83, 12.722], [2.248, 3.309, 19.87], [4.902, 1.98, 18.095], [9.191, 8.556, 12.098], [8.206, 9.014, 13.534], [5.092, 8.659, 18.209], [7.572, 10.192, 19.232], [3.032, 5.481, 16.201], [4.394, 0.099, 16.406], [8.448, 1.31, 15.927], [9.728, 0.074, 17.011], [10.058, 10.377, 19.998], [5.327, 8.922, 11.066], [0.738, 3.578, 18.764], [9.359, 8.203, 15.143], [9.692, 4.168, 11.619], [8.693, 8.97, 16.582], [6.184, 3.382, 18.602], [3.726, 5.276, 14.077]]}, "structure_after_r2SCAN": {"cell_angstrom": [10.5, 10.5, 29.0], "elements": "O O Si O Si O Si O O O O Si O Si O O Si O O O O O O Si O O O O Si O O O Si Si Si O O Si O O Si O Si O O Si Si O O Si O Si Si O Si Si O O O O O O O O O O O Si O O Si Si O O Hf Hf O O O Hf Hf O O O O Hf Hf O Hf O Hf Hf O O O O O O O Hf Hf O O O O O O O O O Hf Hf O O O Hf Hf O O Hf O Hf O O O O Hf O Hf Hf O Hf Hf O O O O O Hf O Hf O O O Dy Ti O O O O O O Ti O O Dy O Ti O O O Ti O O Ti Ti O", "tags": "00001100111011010101000000110000100001011011001110101111010001100100101011122122111212212221211121221111211112211212122221222111222112221212122111111111111111111111111", "positions_angstrom": [[2.664, 7.051, 7.472], [5.564, 3.476, 7.943], [6.219, 0.589, 6.973], [2.446, 10.055, 8.883], [4.823, 2.512, 11.726], [6.949, 10.096, 12.805], [6.163, 3.412, 6.443], [1.375, 8.033, 5.439], [7.317, 10.288, 10.23], [6.662, 6.745, 10.019], [9.846, 8.164, 17.861], [8.824, 4.387, 7.261], [5.999, 3.072, 12.692], [6.195, 3.142, 14.307], [7.292, 1.156, 8.085], [0.417, 6.518, 11.805], [5.41, 6.345, 5.949], [4.029, 7.079, 9.824], [6.736, 7.254, 5.64], [9.794, 0.007, 9.292], [0.376, 8.959, 7.691], [8.032, 5.595, 7.941], [9.531, 3.603, 8.501], [0.558, 3.048, 8.523], [3.46, 4.846, 8.522], [6.916, 9.828, 6.239], [7.404, 2.17, 14.764], [5.153, 0.97, 11.364], [0.179, 8.973, 6.092], [4.008, 6.889, 5.255], [3.392, 2.081, 8.544], [5.607, 4.732, 5.626], [2.812, 3.863, 13.516], [7.649, 8.38, 6.431], [3.836, 6.4, 8.399], [9.908, 4.815, 6.12], [5.872, 1.86, 5.976], [10.011, 2.636, 11.078], [5.21, 6.528, 7.548], [0.764, 8.665, 10.322], [0.097, 5.086, 12.489], [7.77, 8.082, 8.041], [5.329, 7.296, 10.78], [9.268, 6.961, 9.85], [9.162, 8.438, 5.793], [3.307, 0.58, 7.921], [7.907, 6.813, 9.005], [1.542, 4.379, 12.696], [9.818, 5.204, 13.865], [0.934, 4.253, 6.015], [4.888, 6.662, 15.904], [4.21, 3.451, 8.807], [8.31, 0.74, 9.392], [4.904, 2.658, 15.146], [0.754, 9.685, 9.061], [6.189, 10.214, 11.377], [0.987, 2.714, 5.393], [4.647, 3.389, 10.384], [1.383, 4.032, 7.544], [1.86, 5.415, 5.382], [4.829, 0.07, 7.669], [0.829, 2.741, 10.073], [8.69, 2.002, 10.369], [2.594, 0.757, 6.466], [7.766, 3.491, 6.461], [6.657, 4.678, 14.628], [0.278, 0.039, 5.586], [2.464, 6.873, 5.852], [5.172, 6.498, 12.146], [0.528, 1.597, 7.775], [10.161, 7.675, 10.985], [1.073, 1.298, 6.245], [7.265, 10.024, 16.054], [7.592, 7.331, 16.868], [8.571, 5.005, 19.378], [2.442, 8.49, 23.091], [0.972, 8.493, 21.698], [2.319, 1.294, 17.514], [8.942, 8.501, 21.491], [2.444, 1.488, 23.091], [8.64, 8.334, 19.486], [2.298, -0.169, 19.654], [2.373, 6.777, 19.554], [1.296, 10.241, 23.512], [10.392, 1.799, 18.305], [2.443, 4.986, 23.089], [10.36, 3.239, 21.976], [10.131, 3.591, 19.935], [7.696, 4.992, 23.075], [3.741, 6.739, 23.461], [5.106, 6.74, 21.986], [3.511, 1.456, 19.369], [3.74, 10.239, 23.466], [4.541, 4.869, 17.744], [1.023, 6.408, 16.181], [9.23, 0.066, 14.298], [8.943, 1.49, 21.493], [2.364, 3.372, 15.039], [0.975, 4.989, 21.692], [5.104, 10.24, 21.988], [5.884, 6.585, 17.755], [7.463, 6.756, 19.444], [4.825, -0.165, 19.748], [9.88, 4.945, 17.818], [3.688, 8.494, 21.505], [7.07, 4.743, 17.885], [1.928, 4.868, 17.991], [4.903, 3.292, 19.847], [1.868, 0.624, 14.627], [6.218, 8.492, 21.692], [5.107, 3.239, 21.985], [3.326, 1.459, 15.701], [1.976, 8.592, 17.877], [6.22, 1.488, 21.699], [10.055, 6.668, 19.867], [10.361, 6.741, 21.974], [3.51, 8.555, 19.349], [8.993, 6.744, 23.444], [6.55, 10.238, 23.51], [7.695, 8.492, 23.077], [8.946, 4.992, 21.49], [5.823, -0.13, 17.482], [1.296, 3.24, 23.512], [8.991, 10.243, 23.454], [3.692, 1.487, 21.505], [10.024, 2.182, 15.377], [0.886, -0.174, 18.107], [7.146, 7.557, 13.879], [7.698, 1.489, 23.081], [10.358, 10.243, 21.978], [3.74, 3.236, 23.461], [3.451, 4.985, 19.429], [8.662, 1.255, 19.236], [6.22, 4.992, 21.691], [6.551, 3.244, 23.506], [1.298, 6.738, 23.507], [4.831, 6.628, 19.745], [8.991, 3.242, 23.446], [0.882, 6.775, 18.145], [3.692, 4.986, 21.505], [5.641, 6.272, 14.041], [0.974, 1.492, 21.696], [6.552, 6.742, 23.505], [7.585, 3.059, 19.669], [9.36, 5.946, 15.677], [0.227, 1.164, 14.058], [7.483, 1.731, 17.567], [0.012, 1.774, 12.362], [3.47, 2.656, 12.646], [2.251, 3.111, 19.629], [4.942, 1.758, 17.883], [9.219, 8.511, 12.025], [8.217, 8.947, 13.438], [5.077, 8.498, 18.0], [7.572, 9.985, 18.968], [3.018, 5.36, 16.006], [4.465, -0.086, 16.09], [8.503, 1.193, 15.748], [9.659, -0.062, 16.937], [10.058, 10.167, 19.781], [5.35, 8.88, 11.079], [0.738, 3.426, 18.547], [9.393, 8.106, 15.003], [9.693, 4.158, 11.505], [8.672, 8.836, 16.421], [6.219, 3.167, 18.384], [3.786, 5.111, 13.929]]}, "notes_on_the_results": {"known_limit": "Where our DFT code holds a lanthanide's 4f shell in the core, it uses pslibrary's PAW files with an added f projector. That projector was set by agreement with VASP, so a repeat in VASP isn't wholly independent. "}, "run_times": ["melt and quench of 2 cells with the learned potential PET-MAD, 64 runs (167 atoms): 2,048 to 5,146 s each on 4 vCPUs (AMD EPYC, Intel Xeon).", "r²SCAN relaxation in our DFT code, 127 runs (167 atoms): 100 to 1,174 s each on 16 vCPUs (AMD EPYC, Intel Xeon).", "HSE06 single point in our DFT code, 4 runs (167 atoms): 507 to 1,115 s each on 16 vCPUs (AMD EPYC, Intel Xeon)."]}